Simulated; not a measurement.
{"formula": "Nb2PtTe6", "space_group": "C2/m", "property": "band gap", "method": {"name": "HSE06, without phonons or spin–orbit coupling, but for the values that name the coupling", "program": "dft", "known_error": "In our tests HSE06 closed several narrow gaps, of up to 0.3 eV, and an optical one of 0.75 eV. A zero can also be false where the real crystal has a lower symmetry."}, "notes": ["The calculation keeps the crystal's symmetry, so it could miss a gap that needs orbitals or charges to order, or atoms to pair."], "values": {"band_gap_eV": 0.0, "band_gap_with_spin_orbit_eV": 0.0}, "structure": {"cell": {"a": 13.77, "b": 3.573, "c": 11.277, "beta": 117.6}, "sites": [["Pt", "2a", 0, 0, 0], ["Nb", "4i", 0.3286, 0, 0.7164], ["Te", "4i", 0.0017, 0, 0.7676], ["Te", "4i", 0.2146, 0, 0.1219], ["Te", "4i", 0.3368, 0, 0.4594]], "relaxed_in": "r²SCAN+rVV10", "starting_structure": "a calculated one, made by putting other elements into a structure from the Materials Project or the Crystallography Open Database and relaxing it with the learned potential PET-OMat"}, "ground_state": {"method": "r²SCAN+rVV10", "program": "dft", "energy_above_hull_meV_per_atom": 38, "band_gap_eV": 0.0, "band_gap_with_spin_orbit_eV": 0.0, "magnetic_order": "none"}, "notes_on_the_results": {"notes": ["When HSE06 is made self-consistent with spin–orbit coupling, there is still no gap."]}, "run_times": {"this_property": ["HSE06 single point with band energies (9 atoms, 81 k-points, bands at 11 k-points): 35 s on 16 vCPUs (AMD EPYC).", "HSE06 single point (9 atoms, 81 k-points): 33 s on 16 vCPUs (AMD EPYC).", "r²SCAN+SOC single point with band energies (9 atoms, 108 k-points, with a search for the band edges over many further k-points): 16 s on 16 vCPUs (AMD EPYC).", "HSE06+SOC single point with band energies (9 atoms, 81 k-points, bands at 3 k-points): 3.5 min on 32 vCPUs (AMD EPYC).", "r²SCAN single point (9 atoms, 48 k-points): 10 s on 4 vCPUs (AMD EPYC).", "r²SCAN single point (9 atoms, 400 k-points): 11 s on 16 vCPUs (AMD EPYC).", "r²SCAN single point with band energies (9 atoms, 225 k-points, bands at 239 k-points): 20 s on 16 vCPUs (AMD EPYC).", "Together these used 2.4 vCPU-hours."]}}